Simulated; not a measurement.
{"formula": "Na2NiSi4O10", "space_group": "P-1", "property": "orbital make-up of the electronic states", "method": {"name": "r²SCAN+U (U = 2.4 eV on Ni), with Löwdin's projections of the states", "program": "our DFT code", "known_error": "In our tests on eleven compounds of Cr to Ni, VASP's U, which acts on other orbitals than our DFT code's, gave the d states 1 to 9 points more of the valence edge, in one made the lowest empty state another band's, and moved the d states' centre up by up to 0.4 eV and the anion's p down by up to 0.6 in the five where those were compared, while another choice of orbitals often changes a share by 10 to 60% of itself."}, "notes": ["Our DFT code projects the states on free atoms' orbitals, made orthogonal by Löwdin's method, and our own script averages over energy, so counts and shares are approximate.", "A shell's centre is the mean energy of the middle 80% of its filled states, over all its element's atoms, and its marks are the means around their 10% and 90% points. Its count includes its share of the bonds, so a formally empty shell has one too.", "What a shell has below the lowest energy that is counted, as in the 2s bands of N, O and F, is left out, so its count can be short.", "Energies are from the valence-band top, and states are counted down to −12 eV. A shell may have gaps between its marks, so its centre is a mean and needn't be a level. Weight in a distant band can pull a mark far out, and the centre too.", "The U lowers the filled states of the shell that it acts on and raises the empty ones, so these figures depend on its size.", "The shares of the highest filled and the lowest empty state are means over any states that are degenerate with them. Those within 0.3 eV can differ, since a flatter band nearby can outweigh that state.", "The rest of the states lies in shells that aren't named, such as most elements' outer s, or in no orbital, as between the atoms. Most metals' empty p shells aren't projected on, so their neighbours' counts and shares take in part of that weight.", "The remaining notes are on the crystal's structure and ground state.", "In our tests on oxides of divalent Mn or Ni, the gap in r²SCAN with a U was mostly too narrow, by up to 1.8 eV.", "r²SCAN+U can choose the wrong magnetic order, or give one to a crystal that really has none."], "caution": "The crystal's structure or ground state is in some doubt; see the notes after the results.", "values": {"filled_shells": {"Ni 3d": {"electrons_per_atom": 8.2, "centre_eV": -2.24, "lower_mark_eV": -4.8, "upper_mark_eV": -0.5}, "Si 3p": {"electrons_per_atom": 0.9, "centre_eV": -5.37, "lower_mark_eV": -8.0, "upper_mark_eV": -2.2}, "O 2p": {"electrons_per_atom": 5.2, "centre_eV": -3.47, "lower_mark_eV": -7.2, "upper_mark_eV": -1.1}}, "shares_within_0.3_eV_of_the_valence_band_top_percent": {"O 2p": 65, "Ni 3d": 29, "Si 3p": 3, "the rest": 4}, "shares_within_0.3_eV_of_the_conduction_band_bottom_percent": {"Ni 3d": 78, "O 2p": 6, "Si 3p": 3, "the rest": 13}, "shares_of_the_highest_filled_state_percent": {"O 2p": 67, "Ni 3d": 27, "Si 3p": 2, "the rest": 4}, "shares_of_the_lowest_empty_state_percent": {"Ni 3d": 65, "O 2p": 5, "Si 3p": 3, "the rest": 27}, "other_spins_edge_below_the_valence_band_top_eV": 0.28, "other_spins_edge_above_the_conduction_band_bottom_eV": 0.62, "top_and_bottom_have_opposite_spins": true}, "structure": {"cell": {"a": 6.95, "b": 7.613, "c": 9.761, "alpha": 101.11, "beta": 103.01, "gamma": 115.61}, "sites": [["Na", "2i", 0.1608, 0.256, 0.4778], ["Na", "2i", 0.2422, 0.7757, 0.9206], ["Ni", "2i", 0.2459, 0.1863, 0.0765], ["Si", "2i", 0.1056, 0.8593, 0.2397], ["Si", "2i", 0.2592, 0.5584, 0.3035], ["Si", "2i", 0.3111, 0.1195, 0.7491], ["Si", "2i", 0.4104, 0.7882, 0.6396], ["O", "2i", 0.0672, 0.8917, 0.081], ["O", "2i", 0.0772, 0.1286, 0.6838], ["O", "2i", 0.0886, 0.6358, 0.2267], ["O", "2i", 0.1533, 0.3183, 0.2292], ["O", "2i", 0.2483, 0.8946, 0.6386], ["O", "2i", 0.2881, 0.5999, 0.4807], ["O", "2i", 0.3483, 0.04, 0.3655], ["O", "2i", 0.3835, 0.1387, 0.9188], ["O", "2i", 0.4441, 0.7124, 0.7775], ["O", "2i", 0.4903, 0.2986, 0.702]], "relaxed_in": "r²SCAN+U (U = 2.4 eV on Ni)", "starting_structure": "a calculated one from the Materials Project"}, "ground_state": {"method": "r²SCAN+U", "program": "our DFT code", "energy_above_hull_meV_per_atom": 7, "magnetic_order": "ferromagnetic", "kind_of_order_is_decided_in_this_method": false}, "notes_on_the_results": {"notes": ["The remaining notes are on the crystal's structure and ground state.", "The magnetic order is undecided, since the lowest states are too close to rank with confidence.", "The gap depends on the order: in r²SCAN+U and on the same k-points, another state, with opposed spins and no net moment, has a gap that is 0.07 eV wider."]}, "run_times": {"this_property": ["Our DFT code, r²SCAN+U single point with density of states (34 atoms, 60 k-points, 630-point k-mesh for the density of states, spin-polarised): 4.8 min on 16 vCPUs (AMD EPYC)."]}}